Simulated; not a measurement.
{"formula": "K2Te2", "space_group": "P-62m", "property": "lattice thermal conductivity", "of": {"temperature_K": 600}, "method": {"name": "the phonons' Boltzmann equation with three-phonon, four-phonon and isotope scattering, and wave-like tunnelling between branches, on forces from r²SCAN+rVV10", "program": "The DFT code, phono3py 4.13 and FourPhonon 1.3, with our own scripts for the force constants", "known_error": "In our tests near 300 K, some in PBEsol, crystals that were too anharmonic for this method or had imaginary modes came out at 0.3 to 4 times the measured value."}, "notes": ["An element's sites are numbered in the order in which the structure lists them.", "Wavevectors q are in the reciprocal axes of the conventional cell.", "The values leave out spin–orbit coupling.", "The remaining notes are on the crystal's structure and ground state.", "A real form can lie above another if it is made at high pressure or temperature. DFT can also misrank two forms, as r²SCAN puts rutile above anatase, and hcp Co above bcc.", "With spin–orbit coupling a gap in r²SCAN+rVV10 is usually too narrow, so it needn't be nearer the real one than the gap without."], "caution": "Some of these results are doubtful; see the notes after them.", "structure": {"cell": {"a": 9.464, "c": 6.473}, "sites": [["K", "3f", 0.3198, 0, 0], ["K", "3g", 0.6536, 0, 0.5], ["Te", "2e", 0, 0, 0.284], ["Te", "4h", "1/3", "2/3", 0.2172]], "relaxed_in": "r²SCAN+rVV10", "starting_structure": "a calculated one from the Materials Project"}, "values": {"conductivity_W_per_m_K": null}, "ground_state": {"method": "r²SCAN+rVV10", "program": "dft", "energy_above_hull_meV_per_atom": 22, "magnetic_order": "none"}, "notes_on_the_results": {"notes": ["The conductivity isn't settled, since in displacements as large as thermal motion's at 600 K the cubic forces are 48.0% of the harmonic ones, and we trust force constants of the lattice at rest only up to 30%. The fitted force constants give no imaginary phonon.", "Its phonons' widths are on average 26.7% of their frequencies, counting none as over 100%, where we trust this perturbation theory only up to 8%. Without four-phonon scattering, whose calculated rates are unsure once they are so high, the mean width would be 12.3%. The solution itself came to 0.26 W/(m K), as a mean over directions. That and the figures below may be far off, and count as no values. In our tests, crystals that were too anharmonic mostly came out at 0.4 to 0.9 times their measured conductivities, but CuI at 4 times. The force constants were fitted to the forces in 90 randomly displaced supercells, with Born charges found by perturbation theory with r²SCAN.", "By direction, the solution came to 0.25 W/(m K) in the plane of a and b, and 0.27 along c.", "The heat capacity is 0.99 MJ/(m³ K). In displacements as large as classical thermal motion's, the cubic forces are 48% of the harmonic ones. The strongest bonds set that figure, which says little of a loosely held atom. Over all the modes, most of which carry little heat, the phonons' widths are on average 26.7% of their frequencies, and would be 12.3% without four-phonon scattering. Four-phonon collisions make 36% of the scattering of those that carry the heat.", "Half of the heat is carried by phonons below 20 cm⁻¹, and nine tenths below 57, in a spectrum that reaches 183 and whose widest gap runs from 149 to 170. Half is carried by free paths of over 7.3 nm, in modes that hold 0.63% of the heat capacity. Half is carried by phonons that are faster than 1.3 km/s, and half by those that live longer than 3.8 ps. These medians follow whichever modes still carry the heat, so more scattering can raise them.", "By frequency, in steps of 10 cm⁻¹ from zero, the shares of the heat are 16, 34, 21, 7, 5, 9, 2, 0 and 0%, with 5% above 90. By branch, counted from the lowest at each wavevector, the first 6 carry 37, 17, 20, 2, 2 and 1%, and the other 30 together 21%.", "These are the 8 modes with the largest shares of the heat on this mesh of 891 wavevectors, each with its number of equivalent wavevectors, its frequency, speed and lifetime, and their joint share: branch 3 at q = (1/9, 0, 0), ×6, 12 cm⁻¹, 2.7 km/s, 23 ps, 10.1%; branch 1 at q = (1/9, 0, 0), ×6, 6 cm⁻¹, 1.3 km/s, 87 ps, 9.2%; branch 3 at q = (1/9, 0, 1/11), ×12, 18 cm⁻¹, 2.7 km/s, 3.8 ps, 3.1%; branch 1 at q = (1/9, 0, 1/11), ×12, 9 cm⁻¹, 1.5 km/s, 12 ps, 2.8%; branch 2 at q = (1/9, 0, 0), ×6, 7 cm⁻¹, 1.6 km/s, 19 ps, 2.7%; branch 1 at q = (2/9, 1/9, 0), ×12, 15 cm⁻¹, 1.2 km/s, 19 ps, 2.3%; branch 2 at q = (1/9, 0, 1/11), ×12, 11 cm⁻¹, 1.7 km/s, 7.2 ps, 2.2%; branch 1 at q = (1/9, 1/9, 0), ×6, 10 cm⁻¹, 1.2 km/s, 28 ps, 2.0%. The modes nearest Γ also stand for the longer waves that the mesh misses, so their shares, and those of the lowest frequencies, depend on the mesh. The four-phonon rates are sampled at random, so the lifetime and share of a mode that is scattered mostly that way can be far off.", "It would be 80% higher without four-phonon scattering, the same with one isotope of each element, and the same by relaxation times, which treat every collision as resisting the flow. The rise without four-phonon scattering is more than those collisions' share suggests, partly since it rests on modes with little other scattering, which are sampled coarsely. Tunnelling between modes gives 37% of it, or 0.10 W/(m K), which is left out of the shares of the heat above. Our own correction for the longest sound waves, which phono3py's mesh samples poorly, gives 8% of the conductivity. In grains of 100 nm, whose walls scatter every phonon, it is 0.23 W/(m K), or 88% as much. That includes 0.10 W/(m K) of tunnelling, which was calculated again with the walls' scattering added to the modes' widths. Of the heat in those grains, tunnelling aside, half is carried below 22 cm⁻¹ and nine tenths below 58, and the lowest three branches carry 69%. With tunnelling, the conductivity within such a grain is 0.22 W/(m K) along a, 0.22 along b and 0.26 along c. Tunnelling isn't calculated again for the mean values without four-phonon scattering and with one isotope of each element, but is held at 0.10 W/(m K).", "By the fitted force constants, the lowest optical mode at Γ is 32 cm⁻¹, moving the atoms mostly perpendicular to c, with 89% of its kinetic energy on Te (60% on Te1 and 28% on Te2) and 11% on K (11% on K1); and the lowest mode of the waves that double the cell, at M, is 28 cm⁻¹, moving the atoms mostly along c, with 86% of its kinetic energy on Te (53% on Te1 and 33% on Te2) and 14% on K. Under 40 cm⁻¹ the fit can be off by tens of cm⁻¹, and can hide a weak instability. A mode can be low because its atoms are heavy, so these shares needn't show which atom is held most loosely.", "At 600 K its phonons are strongly damped. Heat then also shifts their frequencies, which is left out, and can change the value by a third or more.", "A separate calculation of its harmonic spectrum, by frozen waves, found no imaginary mode at its own wavevectors.", "The remaining notes are on the crystal's structure and ground state.", "The crystal lies 22 meV per atom above another structure of this formula, one built by analogy with a form of RbTe, in space group Pbam.", "In r²SCAN+rVV10, a gap as narrow as this crystal's is often half the real one, or less."]}, "run_times": {"this_property": ["Drawing of randomly displaced supercells: 1 s on 4 vCPUs (AMD EPYC).", "r²SCAN+rVV10 single point, 94 runs: from 10 s (36 atoms, 12 k-points) to 1.9 min (60 atoms, 18 k-points) on 16 vCPUs, summing to 78 min.", "r²SCAN DFPT permittivity and Born charges with their ground state (12 atoms, 80 k-points, 324-point k-mesh for the density and further k-points of its own for the field's response): 4.2 min on 16 vCPUs (Intel Xeon).", "phono3py and FourPhonon, phonon Boltzmann transport with three-phonon scattering and randomly sampled four-phonon processes, after a fit of force constants to given forces (12 atoms, 891 three-phonon q-points): 2.4 min on 16 vCPUs (AMD EPYC).", "Together these used 22 vCPU-hours."]}}